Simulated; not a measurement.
{"formula": "Fe7Co4Ga", "space_group": "P-1", "property": "magnetic ground state among collinear orders", "method": {"name": "r²SCAN", "program": "dft", "known_error": "On metals of V to Ni other than oxides and halides in our tests, it told rightly whether a magnet has a net moment or is an antiferromagnet in 82 of 96, made strong magnets' net moments 14% too large on average, and gave moments to 13 of 22 that have no magnetic order. Its competing phases and elements may have used any of our builds. Put on one zero, their energies agreed within 0.13 meV per atom in nine of ten, but about one magnetic run in fifty ended in another state."}, "notes": ["The moments are spins alone, and a site's is that within a sphere whose radius is about 0.4 of its atom's shortest bond.", "A label such as Fe1 counts that element's sites, in the structure's order.", "Moments that are too large can reverse the polarisation's sign, as they do in iron.", "r²SCAN puts the magnetic metals Cr, Fe and Co too low in energy beside many of their compounds, so one that has been made can seem unstable, most of all where that element is among its competing phases.", "In our tests r²SCAN made most magnetic metals' net moments too large, a few by over half. A weak moment can be several times too large, and even a large one may not be real."], "caution": "Some of these results are doubtful; see the notes after them.", "values": {"magnetic_order": "ferromagnetic", "kind_of_order_is_decided_in_this_method": true, "net_moment_μB_per_formula_unit": 26.35, "magnetisation_T": 2.2, "site_moments_μB": {"Fe1": 2.73, "Fe2": 2.88, "Fe3": 2.94, "Fe4": 2.79, "Co1": 2.01, "Co2": 1.9, "Ga": -0.09}, "spin_polarisation_at_fermi_level_percent": -32, "list_of_orders": [{"order": "parallel spins", "energy_meV_per_magnetic_atom": 0}, {"order": "spins opposed in none of the Co2–Fe3 pairs at 2.41 Å, none of the Co2–Fe2 pairs at 2.41 Å, all of the Fe1–Fe4 pairs at 2.44 Å, none of the Co2–Fe2 pairs at 2.44 Å and none of the Co2–Fe4 pairs at 2.45 Å", "energy_meV_per_magnetic_atom": 123}, {"order": "spins opposed in none of the Co2–Fe3 pairs at 2.41 Å, none of the Co2–Fe2 pairs at 2.41 Å, none of the Fe1–Fe4 pairs at 2.44 Å, all of the Co2–Fe2 pairs at 2.44 Å and none of the Co2–Fe4 pairs at 2.45 Å", "energy_meV_per_magnetic_atom": 185}, {"order": "spins opposed in all of the Co2–Fe3 pairs at 2.41 Å, all of the Co2–Fe2 pairs at 2.41 Å, none of the Fe1–Fe4 pairs at 2.44 Å, none of the Co2–Fe2 pairs at 2.44 Å and none of the Co2–Fe4 pairs at 2.45 Å", "energy_meV_per_magnetic_atom": 187}, {"order": "Co opposed to Fe (spins opposed in all of the Co2–Fe3 pairs at 2.41 Å, all of the Co2–Fe2 pairs at 2.41 Å, none of the Fe1–Fe4 pairs at 2.44 Å, all of the Co2–Fe2 pairs at 2.44 Å and all of the Co2–Fe4 pairs at 2.45 Å) (1.1 μB on Co)", "energy_meV_per_magnetic_atom": 445}]}, "structure": {"cell": {"a": 4.729, "b": 4.953, "c": 6.227, "alpha": 82.3, "beta": 77.84, "gamma": 80.12}, "sites": [["Fe", "1a", 0, 0, 0], ["Fe", "2i", 0.1741, 0.5838, 0.3382], ["Fe", "2i", 0.3362, 0.1688, 0.6647], ["Fe", "2i", 0.4939, 0.7537, 0.9938], ["Co", "2i", 0.1657, 0.0846, 0.3332], ["Co", "2i", 0.3362, 0.6718, 0.661], ["Ga", "1c", 0, 0.5, 0]], "relaxed_in": "r²SCAN", "starting_structure": "a calculated one from the Alexandria database"}, "ground_state": {"method": "r²SCAN", "program": "dft", "energy_above_hull_meV_per_atom": 53}, "notes_on_the_results": {"notes": ["By their coarse meshes of k-points, the list's energies can be several meV off.", "The polarisation is averaged over about 0.1 eV, and is negative since it favours the minority spin.", "This is the lowest state found from 48 collinear starts. The list's distances and energies, per Fe or Co atom, are from rougher runs with fewer k-points, on the structure relaxed from parallel spins. With the two compared states relaxed and with the full k-points, the best other state lies 120 meV per Fe or Co atom higher. The list leaves out further states, from +216 up."]}}